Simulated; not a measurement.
{"property": "formation energy and charge levels of a defect in a 2D semiconductor or insulator", "host": "monolayer WS₂ (2H)", "formula": "WS2", "defect": "an interstitial of H inside the layer", "symbol": "H_i", "series": ["Interstitials in monolayer WS₂, with what is put in changing", "Monolayers with H as an interstitial, with the host changing", "H_i in monolayer WS₂, with the biaxial strain changing"], "method": "Plane-wave PAW DFT in our DFT code, on a free-standing monolayer that repeats only in its plane, with no symmetry and no vibrations. r²SCAN+rVV10 made 62 rough relaxations in a cell of 48 sites at one k-point, from different sites, remade bonds, random moves and net spins, and from the lowest neutral shapes among 120 relaxations in the learned potential PET-MAD and in another. r²SCAN+rVV10 relaxed the lowest few at each charge in the main cell of 108 sites at Γ, and HSE06, which has no dispersion here, relaxed the lowest few of those, and each charge's shape at the next. r²SCAN+rVV10 also tried HSE06's lowest. rev-vdW-DF2 relaxed only r²SCAN+rVV10's lowest, or failing that HSE06's. Each of these three functionals has its own lattice, which is held. Forces were brought under 0.025 eV/Å. The charges from −2 to +2 were tried. The screened hybrid is a single point on HSE06's structure. It is r²SCAN with a share of exact exchange that follows the sheet's calculated screening, from 7% at short range to 100% at long range. Spin–orbit coupling is only in the values that name it, which are single points with any moment along the normal. Each listed charge's lowest state in the main cell was tested by our DFT code's search for lower electronic states. A charged cell is corrected to a lone defect by our own form of the dielectric-slab correction (after Komsa and others, Phys. Rev. X 4, 031044), with r²SCAN+rVV10's static polarisabilities and the far atoms' potentials.", "lab_check_and_known_error": "This kind missed its lab check for levels, sites and ionisation energies, and passed it for the type of doping. The levels were measured by tunnelling in Mo and W dichalcogenides on substrates, while these sheets are free, and are themselves uncertain by 0.1 to 0.35 eV. With spin–orbit shifts added, HSE06's one-electron levels missed 21 measured depths by 0.30 eV on average (14% of the gap, against a mark of 10%), mostly by being shallower, and ordered 87% of clearly different pairs rightly. Its charge transition levels missed 12 by 0.29 eV (15%), the screened hybrid's by 0.27 (14%), and both ordered only 55% rightly. HSE06 had the measured type of doping in 24 of 26 cases, and the site, shape or spin in 10 of 14, some of them measured on thicker crystals, and two hosts' ionisation energies missed by 3% on average. Before doubtful measurements were set aside those were 25 of 29, 10 of 15 and, for three hosts, 6%. No formation energy was checked against a measurement. In r²SCAN+rVV10, and mostly in Mo and W dichalcogenides, a cell about twice as large moved formation energies and levels by 0.02 eV on average (under 1% of the mean energy or gap), though a shallow carrier's can move by 0.2. In that functional VASP repeated 49 formation energies to 0.02 eV on average (0.7% of their mean size), and 99 levels to under 0.01 eV (0.3% of the gap). In 59 cases from across this kind, a search with three times the starts found an HSE06 state that was over 0.1 eV lower (4% of a typical gap) at 10 of 195 charges, by up to 0.85 eV, though at none in a Mo or W dichalcogenide.", "definitions": "A defect counts as named while its guests stay near their sites and no other atom leaves its own by most of a bond. Other defects of the same atoms, such as swaps, weren't searched in full. Charge transition levels are thermodynamic, between the lowest shapes and spins found at each charge, and include the weakly screened energy of charging a sheet in vacuum. Of the band gaps, only the screened hybrid's and G₀W₀'s have that energy too, so a level just beyond another method's edge (a negative depth) can be inside a free sheet's gap. The screened hybrid's depths can be a few tenths of an eV too large, as its gap is mostly wider than G₀W₀'s and lacks spin–orbit coupling. A substrate or a dielectric would narrow the gap, and make donors and acceptors shallower. A carrier spreads over the cell if its mean weight on the outer half of the atoms is over 60% of that on all. A charge that is only such a carrier isn't counted, and a method that doesn't hold a charge has no value for its levels. A defect that is positive at mid-gap acts as a donor, and one that is negative as an acceptor, while a neutral one may still be a deep trap. There two charges are given where a level lies within 0.1 eV, and a neutral defect's spread carrier counts as given up. The screening length is 2π times the in-plane polarisability. One-electron levels are Kohn–Sham eigenvalues above that method's valence band, aligned by the far atoms with no charge correction. They're among the ten bands on either side of the last filled one, less those that spread over the cell. Without spin or spin–orbit coupling each holds two electrons. HSE06's solid reservoirs have r²SCAN+rVV10's cells, which are scaled to its own minimum unless they hold layers, chains or molecules. In a limit that is rich in one of the host's elements, the monolayer sets the other's, and no further compound is considered. A method in which the monolayer is unstable against its elements has no such limits. Heights count from the bent sheet, and nearest atoms are in Å from the defect's middle, with z along the normal. Moments are Hirshfeld's. A small v is a vacancy.", "notes": ["In HSE06 and r²SCAN+rVV10 neutral H_i is metastable, since the same atoms are lower as another defect, which is described at the end. No barrier between them was calculated, and no other neutral value is of that form.", "At the charge +2, r²SCAN+rVV10 didn't hold a further hole at the defect.", "At the charge -2, HSE06 didn't hold a further electron at the defect.", "In the screened hybrid the charge -1 is stable over less than 0.15 eV, which is within the method's error."], "host_values": {"lattice_constants_Å": {"HSE06": [3.159], "r²SCAN+rVV10": [3.17], "rev-vdW-DF2": [3.173]}, "bonds_in_HSE06_Å": {"W–S": [2.4]}, "band_gap_eV": {"HSE06": 2.36, "screened hybrid": 2.93, "r²SCAN+rVV10": 1.97, "rev-vdW-DF2": 1.86, "r²SCAN+rVV10 with spin–orbit coupling": 1.71, "G₀W₀ from r²SCAN, on HSE06's structure": 2.7}, "valence_band_from_the_vacuum_eV": {"HSE06": -6.11, "screened hybrid": -6.43, "r²SCAN+rVV10": -5.95, "rev-vdW-DF2": -5.93, "r²SCAN+rVV10 with spin–orbit coupling": -5.72}, "static_screening_length_in_r²SCAN+rVV10_Å": 37.7, "formation_energy_eV_per_formula_unit": {"HSE06": -2.74, "r²SCAN+rVV10": -2.55, "rev-vdW-DF2": -2.49}}, "formation_energy_when_neutral_eV": {"caution": "Some of these results are doubtful; see the notes after them.", "from H₂ gas": {"HSE06": 2.06, "r²SCAN+rVV10": 1.95, "rev-vdW-DF2": 1.91}, "notes_on_the_results": {"caution": ["At the charge 0 the same atoms were 0.1 eV lower as another defect, in HSE06, which isn't counted."]}}, "energy_released_as_the_free_neutral_atom_joins_the_sheet_eV": {"HSE06": 0.2, "r²SCAN+rVV10": 0.39, "rev-vdW-DF2": 0.52}, "charge_with_the_Fermi_level_at_mid_gap": {"HSE06": "+1", "screened hybrid": "+1", "r²SCAN+rVV10": "+1", "rev-vdW-DF2": "+1"}, "charges_stable_within_the_gap": {"HSE06": [1, 0], "screened hybrid": [1, 0, -1]}, "charge_transition_levels": [{"transition": "(+1/0)", "caution": "Some of these results are doubtful; see the notes after them.", "from_the_vacuum_eV": {"HSE06": -4.53, "screened hybrid": -4.56, "r²SCAN+rVV10": -4.59, "rev-vdW-DF2": -4.68, "r²SCAN+rVV10 with spin–orbit coupling": -4.62}, "above_the_valence_band_eV": {"HSE06": 1.58, "screened hybrid": 1.87, "r²SCAN+rVV10": 1.36, "rev-vdW-DF2": 1.25, "r²SCAN+rVV10 with spin–orbit coupling": 1.11}, "below_the_conduction_band_eV": {"HSE06": 0.78, "screened hybrid": 1.05, "r²SCAN+rVV10": 0.62, "rev-vdW-DF2": 0.61, "r²SCAN+rVV10 with spin–orbit coupling": 0.6}, "notes_on_the_results": {"caution": ["At the charge 0 the same atoms were 0.1 eV lower as another defect, in HSE06, which isn't counted."]}}, {"transition": "(0/-1)", "caution": "Some of these results are doubtful; see the notes after them.", "from_the_vacuum_eV": {"HSE06": -3.55, "screened hybrid": -3.62, "r²SCAN+rVV10": -3.73, "rev-vdW-DF2": -3.82, "r²SCAN+rVV10 with spin–orbit coupling": -3.75}, "above_the_valence_band_eV": {"HSE06": 2.56, "screened hybrid": 2.81, "r²SCAN+rVV10": 2.22, "rev-vdW-DF2": 2.11, "r²SCAN+rVV10 with spin–orbit coupling": 1.97}, "below_the_conduction_band_eV": {"HSE06": -0.2, "screened hybrid": 0.11, "r²SCAN+rVV10": -0.25, "rev-vdW-DF2": -0.24, "r²SCAN+rVV10 with spin–orbit coupling": -0.26}, "notes_on_the_results": {"caution": ["The defect overlaps its images, so this value depends on the cell's size. In r²SCAN+rVV10 it moves by +0.18 eV from Γ to the zone's boundary. At the charge 0 the same atoms were 0.1 eV lower as another defect, in HSE06, which isn't counted."]}}], "agreement_of_the_methods": "HSE06, r²SCAN+rVV10 and rev-vdW-DF2 agree on the sign of the formation energy from the elements, and span 0.15 eV, or 7% of the largest. HSE06, screened hybrid, r²SCAN+rVV10 and rev-vdW-DF2 agree on its charge at mid-gap. From the vacuum, the 4 functionals' (+1/0) levels span 0.15 eV, or 6% of HSE06's gap. From the vacuum, the 4 functionals' (0/-1) levels span 0.27 eV, or 11% of HSE06's gap.", "states": [{"charge": 1, "method": "HSE06", "net_spin_μB": 0, "structure": "One H lies in the sheet's middle plane, in a hollow, with 3 W at 1.86 Å.", "Bader_charges_e": ["H -0.36"], "one_electron_levels_in_the_gap_eV": {"HSE06": [], "r²SCAN+rVV10 with spin–orbit coupling": ["1.52 (×2): empty", "1.57 (×2): empty"]}, "charge_correction_eV": 0.78, "nearest_atoms": ["H 0.00 0.00 0.01", "W 1.61 -0.93 0.00", "W 0.00 1.86 0.00", "W -1.61 -0.93 0.00", "S 1.61 0.93 1.57", "S -1.61 0.93 1.57", "S 0.00 -1.86 1.57", "S 1.61 0.93 -1.57", "S -1.61 0.93 -1.57", "S 0.00 -1.86 -1.57", "W 3.18 1.83 0.00", "W -3.18 1.83 0.00", "W 0.00 -3.67 0.00"]}, {"charge": 0, "method": "HSE06", "net_spin_μB": 1, "structure": "One H lies in the sheet's middle plane, in a hollow, with 3 W at 1.82 (×2) and 2.08 Å.", "largest_moments_μB": ["W 0.58", "W 0.06", "W 0.06"], "Bader_charges_e": ["H -0.31"], "one_electron_levels_in_the_gap_eV": {"HSE06": ["1.38: up, filled, 58% on W, 33% on S, 9% on H"], "r²SCAN+rVV10 with spin–orbit coupling": ["1.35: filled"]}, "nearest_atoms": ["H 0.00 0.00 0.00", "W 1.58 -0.91 0.00", "W -1.58 -0.91 0.00", "W 0.00 2.08 0.00", "S 1.56 0.99 1.55", "S 1.56 0.98 -1.55", "S -1.57 0.98 1.55", "S -1.57 0.98 -1.55", "S 0.00 -1.84 1.58", "S 0.00 -1.84 -1.58", "W 0.00 -3.63 0.00", "W 3.15 1.90 0.00", "W -3.15 1.90 0.00"]}, {"charge": -1, "method": "HSE06", "net_spin_μB": 2, "structure": "One H lies in the sheet's middle plane, in a hollow, with 3 W at 1.87 (×2) and 2.13 Å.", "largest_moments_μB": ["W 0.56", "W 0.36", "W 0.36", "W 0.08", "W 0.08"], "Bader_charges_e": ["H -0.23"], "one_electron_levels_in_the_gap_eV": {"HSE06": ["1.59: up, filled, 60% on W, 33% on S, 7% on H", "1.86: up, filled, 62% on W, 30% on S, 8% on H"], "r²SCAN+rVV10 with spin–orbit coupling": ["1.42: filled", "1.55: filled"]}, "charge_correction_eV": 0.78, "nearest_atoms": ["H 0.00 0.00 0.00", "W 0.10 1.86 0.00", "W -1.56 -1.02 0.00", "W 1.84 -1.06 0.00", "S -1.50 0.87 1.56", "S -1.50 0.87 -1.56", "S 1.69 0.83 -1.54", "S 1.69 0.84 1.54", "S 0.12 -1.88 1.54", "S 0.12 -1.88 -1.54", "W -3.07 1.77 0.00"], "next_states_found": [{"higher_by_eV": {"HSE06": 0.09}, "net_spin_μB": 0, "structure": "One H lies in the sheet's middle plane, bridging two atoms, with 3 W at 1.80 (×2) and 2.26 Å."}, {"higher_by_eV": {"HSE06": 0.07}, "net_spin_μB": 0, "structure": "One H lies in the sheet's middle plane, with 3 W at 1.66 and 2.13 (×2) Å."}]}], "the_same_neutral_atoms_as_another_defect": {"lower_by_eV": {"HSE06": 0.13, "r²SCAN+rVV10": 0.07}, "method": "HSE06", "net_spin_μB": 1, "structure": "One H lies 1.10 Å beyond the sheet's outer plane of atoms, leaning from its nearest atom, with 1 S at 1.40 Å."}, "run_times": ["r²SCAN+rVV10 single point in our DFT code (48 atoms): 13 s on 4 vCPUs (AMD EPYC).", "r²SCAN+rVV10 rough relaxations of the search, up to eight in turn, in our DFT code, 14 runs (49 atoms): 19 to 1,310 s each on 4 vCPUs (AMD EPYC, Intel Xeon).", "relaxations with a learned potential, and not DFT (49 atoms): 12 s on one shared H100.", "relaxations with the learned potential PET-MAD, and not DFT (49 atoms): 71 s on 16 vCPUs (Intel Xeon).", "r²SCAN+rVV10 single point in our DFT code, 5 runs (108 to 109 atoms): 25 to 63 s each on 16 vCPUs (AMD EPYC).", "r²SCAN+rVV10 relaxation in our DFT code, 8 runs (109 atoms): 49 to 271 s each on 16 vCPUs (AMD EPYC).", "HSE06 single point in our DFT code (108 atoms): 15 s on one H200.", "HSE06 relaxation in our DFT code, 6 runs (109 atoms): 14 to 28 s each on one H200.", "HSE06 relaxation in our DFT code, 3 runs (109 atoms): 18 to 31 s each on one H100.", "HSE06 relaxation in our DFT code (109 atoms): 814 s on 16 vCPUs (AMD EPYC).", "r²SCAN+rVV10 search for a lower electronic state in our DFT code, 5 runs (109 atoms): 151 to 1,229 s each on 16 vCPUs (AMD EPYC, Intel Xeon).", "HSE06 search for a lower electronic state in our DFT code, 2 runs (109 atoms): 33 s each on one H200.", "HSE06 search for a lower electronic state in our DFT code, 4 runs (109 atoms): 42 to 131 s each on one H100.", "screened hybrid single point in our DFT code (108 atoms): 26 s on one H100.", "screened hybrid single point with a search for a lower electronic state in our DFT code, 3 runs (109 atoms): 36 to 103 s each on one H200.", "rev-vdW-DF2 single point in our DFT code (108 atoms): 22 s on 16 vCPUs (AMD EPYC).", "rev-vdW-DF2 relaxation with a search for a lower electronic state in our DFT code, 3 runs (109 atoms): 42 to 214 s each on 16 vCPUs (AMD EPYC).", "r²SCAN+rVV10 spin–orbit single point in our DFT code (108 atoms): 12 s on one H200.", "r²SCAN+rVV10 spin–orbit single point with a search for a lower electronic state in our DFT code, 3 runs (109 atoms): 17 to 41 s each on one H200."]}